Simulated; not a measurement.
{"material": "TiAl(101) on Sr-ended SrHfO₃(101) (orthorhombic perovskite structure)", "family": "metal films on oxides and halides", "design": {"metal": "TiAl(101)", "substrate": "SrHfO3(101):Sr"}, "interface": "TiAl(101) on Sr-ended SrHfO₃(101) (orthorhombic perovskite structure)", "metal_structure": "L1₀", "model": "A clean film on a clean face, at 0 K. It is strained to a common cell with at least six of its atoms to a layer, and never to a smaller one or a multiple of that, even where the two lattices match, so it usually meets the face at many different sites. The work of adhesion is the work to part them, or twice the metal's surface energy if that is less. The contact angle follows from it by the Young–Dupré equation.", "method": "r²SCAN+rVV10 with PAW at 450 eV, in the DFT code. The learned potential PET-MAD searched for the face's reconstruction and the film's placing, and DFT relaxed the lowest that it found, with the ceramic's lower half held and the film's outer layers rigid. There is no dipole correction. Each material's crystal and surface energy, and an insulator's band edges, were calculated once beforehand, and aren't among this design's timed runs.", "check_against_measurements": {"summary": "The work of adhesion was compared with published wetting, mostly read at second hand (Harding 1970, Ogino 1973, Li 1992, Gladkikh 2015, and others). Nearly all is of liquid drops, whose works were divided by 0.78, the median ratio of the liquids' measured tensions to the calculated surface energies. On 46 pairs, changes were 0.73 J/m² off, against 0.84 for predicting none, but changes of substrate alone were no better than predicting none, and Fe, Co and Ni on silica came out about 1 J/m² too low. So the least change is supported only for a change of metal. A single contact angle, fitted to all pairs, does better, at 0.60. Pairs that reacted in the laboratory were left out, though some are allowed here, such as Ti on MgO. The angle was not scored, and the height and the barrier are unchecked. Three pairs that were found later, on Y₂O₃ and BaTiO₃, were missed by 0.4 to 0.6 J/m², and leave those figures nearly as they are. Only 16 of the listed crystals were compared, so the rest are unchecked, as are films of Sb, Bi and compounds.", "properties": {"work of adhesion": {"bar": "missed, with an error in a change of 0.73 J/m² where at most 0.45 was allowed, and 73% of signs right where 80% were needed", "least_change_taken_as_resolved": "0.8 J/m²"}}, "failed": {"a work of adhesion's change between two substrates": "an error in a change of 0.68 J/m², against a bar of 0.45 and 0.60 for predicting no change"}}, "warnings": ["This face's ending names its highest atoms, or an ionic crystal's highest cation, which needn't make up its whole outer plane.", "To fit the cell, the film is strained by over 7% in one direction, far more than a thick film would hold. The work to part is that strained film's, while the metal's surface energy, which sets the contact angle and caps the work of adhesion, is the unstrained one.", "The film is perfectly ordered, and none of its elements is let gather at a face. Its contact angle is only formal."], "caution": "Some of these results are doubtful; see the notes after them.", "work_of_adhesion_J_per_m2": 1.28, "work_to_part_J_per_m2": 1.28, "work_to_part_before_sides_relax_J_per_m2": 2.24, "work_to_part_by_PET_MAD_J_per_m2": 0.87, "given_back_as_sides_relax_J_per_m2": {"film": 0.69, "ceramic": 0.27}, "contact_angle_degrees": 112, "metal_surface_energy_J_per_m2": 2.05, "ceramic_surface_energy_mean_of_both_faces_J_per_m2": 1.5, "first_layer_above_highest_ceramic_atom_angstrom": 2.47, "first_layer_to_nearest_ceramic_atom": {"Al–O": {"least_angstrom": 1.88, "mean_angstrom": 3.25, "film_atoms": 10, "film_atoms_near_the_least": 2, "near_means_within_angstrom": 0.35}, "Al–Hf": {"least_angstrom": 3.93, "mean_angstrom": 5.03, "film_atoms": 10, "film_atoms_near_the_least": 2, "near_means_within_angstrom": 0.35}, "Al–Sr": {"least_angstrom": 3.14, "mean_angstrom": 3.36, "film_atoms": 10, "film_atoms_near_the_least": 7, "near_means_within_angstrom": 0.35}, "Ti–O": {"least_angstrom": 1.94, "mean_angstrom": 3.02, "film_atoms": 10, "film_atoms_near_the_least": 4, "near_means_within_angstrom": 0.35}, "Ti–Hf": {"least_angstrom": 4.08, "mean_angstrom": 4.93, "film_atoms": 10, "film_atoms_near_the_least": 4, "near_means_within_angstrom": 0.35}, "Ti–Sr": {"least_angstrom": 3.17, "mean_angstrom": 3.4, "film_atoms": 10, "film_atoms_near_the_least": 8, "near_means_within_angstrom": 0.35}}, "in_the_top_angstrom_of_a_cell_of_the_bare_face": "4 O and 4 Sr", "area_angstrom2": 132.8, "film_principal_strains": [0.0438, -0.081], "angle_as_laid_between_film_shortest_in_plane_bond_and_face_shortest_repeat_degrees": 18.4, "k_mesh": [2, 2, 1], "electron_barrier_with_HSE06_edges_eV": 1.58, "ceramic_HSE06_gap_on_its_mesh_eV": 5.88, "barrier_range_over_the_middle_atoms_eV": 0.63, "barrier_definition": "The bulk's HSE06 conduction edge, lined up on the electrostatic potential at the slab's middle atoms, less the slab's r²SCAN+rVV10 Fermi level. The range is the span of those atoms' line-ups. That span is between single sites of a thin, relaxed slab, and isn't the mean's error. In 173 test designs the innermost atoms alone moved the mean by at most about 0.25 eV.", "bulk_HSE06_and_r2SCAN_edges_seconds_on_16_CPUs": 79, "crystals": ["SrHfO₃ is indexed in Pnma, with a = 5.781 Å, b = 8.139 Å, c = 5.754 Å, as DFT relaxed it. It started from the Materials Project's entry mp-3378, which PET-MAD relaxed first.", "TiAl is indexed in P4/mmm, with a = 2.806 Å, c = 4.057 Å, as DFT relaxed it. It started from the Materials Project's entry mp-1953, which PET-MAD relaxed first."], "structure_relaxed_by_PET_MAD": {"cell_angstrom": [[-8.156, 8.139, 0.0], [-8.156, -8.139, 0.0], [0.0, 0.0, 31.466]], "elements": ["O", "O", "O", "O", "O", "O", "O", "O", "Hf", "Hf", "Hf", "Hf", "Hf", "Hf", "Hf", "Hf", "O", "O", "O", "O", "O", "O", "O", "O", "Sr", "Sr", "Sr", "Sr", "O", "O", "O", "O", "O", "O", "O", "O", "Sr", "Sr", "Sr", "Sr", "O", "O", "O", "O", "O", "O", "O", "O", "Hf", "Hf", "Hf", "Hf", "Hf", "Hf", "Hf", "Hf", "O", "O", "O", "O", "O", "O", "O", "O", "Sr", "Sr", "Sr", "Sr", "O", "O", "O", "O", "O", "O", "O", "O", "Sr", "Sr", "Sr", "Sr", "O", "O", "O", "O", "O", "O", "O", "O", "Hf", "Hf", "Hf", "Hf", "Hf", "Hf", "Hf", "Hf", "O", "O", "O", "O", "O", "O", "O", "O", "Sr", "Sr", "Sr", "Sr", "O", "O", "O", "O", "O", "O", "O", "O", "Sr", "Sr", "Sr", "Sr", "Ti", "Ti", "Ti", "Ti", "Ti", "Ti", "Ti", "Ti", "Ti", "Ti", "Al", "Al", "Al", "Al", "Al", "Al", "Al", "Al", "Al", "Al", "Ti", "Ti", "Ti", "Ti", "Ti", "Ti", "Ti", "Ti", "Ti", "Ti", "Al", "Al", "Al", "Al", "Al", "Al", "Al", "Al", "Al", "Al", "Ti", "Ti", "Ti", "Ti", "Ti", "Ti", "Ti", "Ti", "Ti", "Ti", "Al", "Al", "Al", "Al", "Al", "Al", "Al", "Al", "Al", "Al", "Ti", "Ti", "Ti", "Ti", "Ti", "Ti", "Ti", "Ti", "Ti", "Ti", "Al", "Al", "Al", "Al", "Al", "Al", "Al", "Al", "Al", "Al"], "positions_angstrom": [[-6.122, 2.038, 5.5], [-6.122, -6.101, 5.5], [-12.189, -4.011, 5.71], [-4.033, -4.011, 5.71], [-12.189, -0.052, 5.711], [-4.033, -0.052, 5.711], [-10.022, -2.032, 5.634], [-10.022, 6.107, 5.634], [-6.05, 0.064, 5.914], [-14.206, 0.064, 5.914], [-2.015, -0.028, 5.94], [-10.172, -0.028, 5.94], [-10.172, -4.036, 5.939], [-10.172, 4.103, 5.939], [-6.05, 4.012, 5.914], [-6.05, -4.127, 5.914], [-10.167, -6.102, 6.118], [-10.167, 2.037, 6.118], [-8.111, 0.047, 6.132], [-8.111, -8.092, 6.132], [-8.111, 4.029, 6.132], [-8.111, -4.111, 6.132], [-6.13, 6.108, 6.062], [-6.13, -2.032, 6.062], [-12.262, -2.033, 7.646], [-4.105, -2.033, 7.646], [-8.143, -2.033, 7.68], [-8.143, 6.106, 7.68], [-5.843, 3.756, 7.849], [-5.843, -4.383, 7.849], [-5.844, 0.319, 7.849], [-14.0, 0.319, 7.849], [-10.41, -0.288, 7.866], [-2.254, -0.288, 7.866], [-10.411, -3.78, 7.866], [-10.411, 4.36, 7.866], [-8.049, 2.038, 7.774], [-8.049, -6.101, 7.774], [-3.907, 2.037, 7.86], [-12.064, 2.037, 7.86], [-9.921, -6.104, 9.518], [-9.921, 2.035, 9.518], [-8.105, 4.385, 9.659], [-8.105, -3.754, 9.659], [-8.106, 7.824, 9.66], [-8.106, -0.316, 9.66], [-13.878, -2.034, 9.631], [-5.722, -2.034, 9.631], [-1.977, 0.008, 9.923], [-10.134, 0.008, 9.923], [-6.075, 0.005, 9.916], [-14.231, 0.005, 9.916], [-6.074, 4.066, 9.916], [-6.074, -4.074, 9.916], [-10.134, -4.076, 9.923], [-10.134, 4.063, 9.923], [-6.416, 2.035, 10.115], [-6.416, -6.104, 10.115], [-4.029, 0.302, 10.154], [-12.185, 0.302, 10.154], [-4.029, 3.768, 10.154], [-12.185, 3.768, 10.154], [-10.372, -2.035, 10.237], [-2.215, -2.035, 10.237], [-8.16, -2.06, 11.819], [-8.184, 6.124, 11.778], [-12.254, -2.066, 11.854], [-4.159, -2.034, 11.824], [-9.994, -4.362, 11.938], [-9.864, 3.702, 12.016], [-1.656, 0.33, 11.885], [-10.012, 0.346, 12.051], [-14.295, -0.374, 12.034], [-6.379, -0.234, 11.936], [-6.281, 4.399, 12.042], [-6.242, -3.735, 11.886], [-3.928, 2.04, 11.978], [-12.1, 2.036, 11.966], [-8.015, 1.986, 12.001], [-8.066, -6.054, 12.008], [-5.942, 2.081, 13.665], [-14.04, 2.0, 13.675], [-12.181, -3.816, 13.937], [-3.969, -3.943, 13.769], [-12.169, -0.13, 14.25], [-4.016, -0.132, 13.566], [-9.956, -2.0, 13.684], [-9.905, 6.071, 13.687], [-6.039, 0.04, 13.963], [-14.233, -0.03, 14.055], [-6.07, 4.081, 14.109], [-6.028, -4.059, 13.932], [-1.979, -0.008, 13.918], [-10.108, -0.011, 14.116], [-10.131, -4.028, 13.969], [-10.109, 4.06, 14.029], [-2.127, 2.061, 14.137], [-10.256, 2.039, 14.524], [-8.069, 0.19, 14.275], [-8.082, -7.967, 14.137], [-8.095, 3.953, 14.449], [-8.086, -4.197, 13.938], [-6.166, 6.115, 14.596], [-6.117, -2.001, 14.153], [-12.166, -2.118, 15.989], [-4.08, -1.929, 15.724], [-7.947, -2.19, 15.86], [-8.34, 6.268, 15.955], [-5.768, 3.524, 16.225], [-6.047, -4.265, 15.887], [-5.662, 0.187, 16.016], [-14.441, 0.524, 16.306], [-9.995, -0.588, 16.246], [-2.238, -0.252, 15.856], [-9.968, -3.883, 16.046], [-10.479, 4.527, 16.245], [-8.11, 2.002, 16.032], [-8.091, -5.943, 15.764], [-3.755, 1.861, 15.994], [-12.369, 2.176, 15.975], [-12.326, -0.026, 19.126], [-14.704, 0.611, 18.181], [-16.407, -4.094, 19.119], [-17.334, 1.492, 19.052], [-18.79, -3.486, 18.145], [-19.87, 2.382, 19.175], [-21.408, -2.585, 19.036], [-22.138, 3.4, 18.12], [-23.943, -1.682, 19.131], [-18.092, 7.443, 18.139], [-19.962, 5.261, 19.106], [-14.389, -2.098, 18.956], [-24.002, 1.186, 19.1], [-16.898, -1.315, 19.053], [-18.453, -6.174, 18.959], [-19.499, -0.473, 18.874], [-20.967, -5.385, 19.066], [-22.0, -0.002, 17.884], [-15.427, 3.601, 18.886], [-17.947, 4.098, 17.924], [-21.71, 4.599, 21.218], [-16.025, -2.723, 21.386], [-25.779, 0.53, 21.212], [-18.519, -1.911, 21.201], [-20.099, -6.794, 21.388], [-20.963, -1.076, 21.325], [-14.439, 2.159, 21.206], [-23.391, -0.308, 21.404], [-16.883, 2.989, 21.333], [-19.311, 3.768, 21.406], [-19.705, 6.678, 21.351], [-14.002, -0.667, 21.256], [-23.785, 2.609, 21.351], [-16.447, 0.14, 21.307], [-18.082, -4.736, 21.256], [-18.912, 0.931, 21.303], [-20.528, -3.926, 21.309], [-21.379, 1.764, 21.313], [-22.991, -3.136, 21.29], [-17.299, 5.831, 21.288], [-21.251, 6.114, 23.658], [-15.542, -1.211, 23.658], [-25.329, 2.044, 23.658], [-17.989, -0.397, 23.658], [-19.62, -5.281, 23.658], [-20.436, 0.417, 23.658], [-22.067, -4.467, 23.658], [-22.882, 1.23, 23.658], [-16.357, 4.486, 23.658], [-18.804, 5.3, 23.658], [-19.212, 8.149, 23.658], [-13.503, 0.823, 23.658], [-23.29, 4.079, 23.658], [-15.95, 1.637, 23.658], [-17.581, -3.246, 23.658], [-18.396, 2.451, 23.658], [-20.028, -2.432, 23.658], [-20.843, 3.265, 23.658], [-22.475, -1.618, 23.658], [-24.922, -0.804, 23.658], [-12.567, -0.445, 25.966], [-15.014, 0.369, 25.966], [-16.645, -4.514, 25.966], [-17.461, 1.183, 25.966], [-19.092, -3.7, 25.966], [-19.908, 1.997, 25.966], [-21.539, -2.887, 25.966], [-22.355, 2.811, 25.966], [-23.986, -2.073, 25.966], [-18.276, 6.88, 25.966], [-20.316, 4.846, 25.966], [-14.606, -2.48, 25.966], [-24.394, 0.776, 25.966], [-17.053, -1.666, 25.966], [-18.684, -6.549, 25.966], [-19.5, -0.852, 25.966], [-21.131, -5.735, 25.966], [-21.947, -0.038, 25.966], [-15.422, 3.218, 25.966], [-17.868, 4.032, 25.966]]}, "structure_relaxed_by_DFT": {"cell_angstrom": [[-8.156, 8.139, 0.0], [-8.156, -8.139, 0.0], [0.0, 0.0, 31.466]], "elements": ["O", "O", "O", "O", "O", "O", "O", "O", "Hf", "Hf", "Hf", "Hf", "Hf", "Hf", "Hf", "Hf", "O", "O", "O", "O", "O", "O", "O", "O", "Sr", "Sr", "Sr", "Sr", "O", "O", "O", "O", "O", "O", "O", "O", "Sr", "Sr", "Sr", "Sr", "O", "O", "O", "O", "O", "O", "O", "O", "Hf", "Hf", "Hf", "Hf", "Hf", "Hf", "Hf", "Hf", "O", "O", "O", "O", "O", "O", "O", "O", "Sr", "Sr", "Sr", "Sr", "O", "O", "O", "O", "O", "O", "O", "O", "Sr", "Sr", "Sr", "Sr", "O", "O", "O", "O", "O", "O", "O", "O", "Hf", "Hf", "Hf", "Hf", "Hf", "Hf", "Hf", "Hf", "O", "O", "O", "O", "O", "O", "O", "O", "Sr", "Sr", "Sr", "Sr", "O", "O", "O", "O", "O", "O", "O", "O", "Sr", "Sr", "Sr", "Sr", "Ti", "Ti", "Ti", "Ti", "Ti", "Ti", "Ti", "Ti", "Ti", "Ti", "Al", "Al", "Al", "Al", "Al", "Al", "Al", "Al", "Al", "Al", "Ti", "Ti", "Ti", "Ti", "Ti", "Ti", "Ti", "Ti", "Ti", "Ti", "Al", "Al", "Al", "Al", "Al", "Al", "Al", "Al", "Al", "Al", "Ti", "Ti", "Ti", "Ti", "Ti", "Ti", "Ti", "Ti", "Ti", "Ti", "Al", "Al", "Al", "Al", "Al", "Al", "Al", "Al", "Al", "Al", "Ti", "Ti", "Ti", "Ti", "Ti", "Ti", "Ti", "Ti", "Ti", "Ti", "Al", "Al", "Al", "Al", "Al", "Al", "Al", "Al", "Al", "Al"], "positions_angstrom": [[-6.122, 2.038, 5.5], [-6.122, -6.101, 5.5], [-12.189, -4.011, 5.71], [-4.033, -4.011, 5.71], [-12.189, -0.052, 5.711], [-4.033, -0.052, 5.711], [-10.022, -2.032, 5.634], [-10.022, 6.107, 5.634], [-6.05, 0.064, 5.914], [-14.206, 0.064, 5.914], [-2.015, -0.028, 5.94], [-10.172, -0.028, 5.94], [-10.172, -4.036, 5.939], [-10.172, 4.103, 5.939], [-6.05, 4.012, 5.914], [-6.05, -4.127, 5.914], [-10.167, -6.102, 6.118], [-10.167, 2.037, 6.118], [-8.111, 0.047, 6.132], [-8.111, -8.092, 6.132], [-8.111, 4.029, 6.132], [-8.111, -4.111, 6.132], [-6.13, 6.108, 6.062], [-6.13, -2.032, 6.062], [-12.262, -2.033, 7.646], [-4.105, -2.033, 7.646], [-8.143, -2.033, 7.68], [-8.143, 6.106, 7.68], [-5.843, 3.756, 7.849], [-5.843, -4.383, 7.849], [-5.844, 0.319, 7.849], [-14.0, 0.319, 7.849], [-10.41, -0.288, 7.866], [-2.254, -0.288, 7.866], [-10.411, -3.78, 7.866], [-10.411, 4.36, 7.866], [-8.049, 2.038, 7.774], [-8.049, -6.101, 7.774], [-3.907, 2.037, 7.86], [-12.064, 2.037, 7.86], [-9.921, -6.104, 9.518], [-9.921, 2.035, 9.518], [-8.105, 4.385, 9.659], [-8.105, -3.754, 9.659], [-8.106, 7.824, 9.66], [-8.106, -0.316, 9.66], [-13.878, -2.034, 9.631], [-5.722, -2.034, 9.631], [-1.977, 0.008, 9.923], [-10.134, 0.008, 9.923], [-6.075, 0.005, 9.916], [-14.231, 0.005, 9.916], [-6.074, 4.066, 9.916], [-6.074, -4.074, 9.916], [-10.134, -4.076, 9.923], [-10.134, 4.063, 9.923], [-6.416, 2.035, 10.115], [-6.416, -6.104, 10.115], [-4.029, 0.302, 10.154], [-12.185, 0.302, 10.154], [-4.029, 3.768, 10.154], [-12.185, 3.768, 10.154], [-10.372, -2.035, 10.237], [-2.215, -2.035, 10.237], [-8.155, -2.05, 11.814], [-8.171, 6.115, 11.779], [-12.266, -2.04, 11.884], [-4.168, -2.051, 11.818], [-9.99, -4.378, 11.922], [-9.883, 3.701, 11.986], [-1.671, 0.326, 11.875], [-9.984, 0.323, 12.016], [-14.35, -0.358, 12.004], [-6.374, -0.238, 11.916], [-6.275, 4.384, 12.011], [-6.255, -3.731, 11.87], [-3.916, 2.034, 11.98], [-12.056, 2.025, 11.989], [-8.009, 1.999, 12.042], [-8.058, -6.087, 12.009], [-5.865, 2.063, 13.653], [-13.978, 1.993, 13.652], [-12.173, -3.781, 13.915], [-3.981, -3.892, 13.748], [-12.17, -0.241, 14.095], [-4.025, -0.194, 13.555], [-9.873, -2.026, 13.688], [-9.849, 6.063, 13.665], [-6.042, 0.023, 13.952], [-14.24, -0.023, 14.056], [-6.064, 4.063, 14.096], [-6.044, -4.078, 13.915], [-1.994, -0.025, 13.914], [-10.109, -0.035, 14.098], [-10.123, -4.051, 13.956], [-10.121, 4.065, 14.018], [-2.195, 2.042, 14.111], [-10.334, 2.023, 14.445], [-8.072, 0.255, 14.222], [-8.093, -7.919, 14.128], [-8.094, 3.854, 14.347], [-8.088, -4.3, 13.908], [-6.222, 6.102, 14.539], [-6.191, -2.014, 14.112], [-12.183, -2.135, 15.953], [-4.13, -1.967, 15.726], [-7.965, -2.2, 15.858], [-8.363, 6.255, 15.919], [-5.802, 3.531, 16.18], [-6.065, -4.262, 15.861], [-5.689, 0.152, 15.999], [-14.357, 0.526, 16.239], [-10.038, -0.575, 16.194], [-2.276, -0.293, 15.831], [-9.946, -3.908, 16.025], [-10.433, 4.528, 16.185], [-8.128, 1.988, 16.009], [-8.116, -5.972, 15.786], [-3.804, 1.843, 15.964], [-12.373, 2.198, 15.956], [-12.32, -0.065, 19.063], [-14.667, 0.611, 18.151], [-16.406, -4.129, 19.056], [-17.348, 1.466, 19.02], [-18.778, -3.474, 18.124], [-19.937, 2.34, 19.085], [-21.423, -2.614, 19.004], [-22.169, 3.391, 18.11], [-24.011, -1.721, 19.053], [-18.126, 7.438, 18.128], [-19.991, 5.223, 19.056], [-14.404, -2.094, 18.9], [-24.035, 1.153, 19.053], [-16.91, -1.324, 18.99], [-18.474, -6.167, 18.904], [-19.49, -0.484, 18.82], [-20.984, -5.396, 19.012], [-22.017, -0.028, 17.871], [-15.427, 3.587, 18.851], [-17.969, 4.057, 17.897], [-21.723, 4.605, 21.153], [-16.046, -2.709, 21.355], [-25.794, 0.537, 21.149], [-18.53, -1.894, 21.156], [-20.121, -6.783, 21.36], [-20.962, -1.053, 21.267], [-14.451, 2.172, 21.17], [-23.396, -0.312, 21.359], [-16.886, 3.01, 21.279], [-19.318, 3.762, 21.364], [-19.714, 6.686, 21.293], [-14.002, -0.648, 21.192], [-23.795, 2.62, 21.292], [-16.461, 0.15, 21.254], [-18.084, -4.715, 21.192], [-18.923, 0.947, 21.241], [-20.54, -3.916, 21.258], [-21.379, 1.77, 21.273], [-23.001, -3.121, 21.232], [-17.298, 5.838, 21.258], [-21.251, 6.147, 23.601], [-15.542, -1.178, 23.601], [-25.329, 2.078, 23.601], [-17.989, -0.364, 23.601], [-19.62, -5.248, 23.601], [-20.436, 0.45, 23.601], [-22.067, -4.434, 23.601], [-22.882, 1.264, 23.601], [-16.357, 4.519, 23.601], [-18.804, 5.333, 23.601], [-19.212, 8.182, 23.601], [-13.503, 0.856, 23.601], [-23.29, 4.112, 23.601], [-15.95, 1.67, 23.601], [-17.581, -3.213, 23.601], [-18.396, 2.484, 23.601], [-20.028, -2.399, 23.601], [-20.843, 3.298, 23.601], [-22.474, -1.585, 23.601], [-24.921, -0.771, 23.601], [-12.567, -0.412, 25.909], [-15.014, 0.402, 25.909], [-16.645, -4.481, 25.909], [-17.461, 1.216, 25.909], [-19.092, -3.667, 25.909], [-19.908, 2.03, 25.909], [-21.539, -2.854, 25.909], [-22.354, 2.844, 25.909], [-23.986, -2.04, 25.909], [-18.276, 6.914, 25.909], [-20.315, 4.879, 25.909], [-14.606, -2.447, 25.909], [-24.394, 0.809, 25.909], [-17.053, -1.633, 25.909], [-18.684, -6.516, 25.909], [-19.5, -0.819, 25.909], [-21.131, -5.702, 25.909], [-21.947, -0.005, 25.909], [-15.422, 3.251, 25.909], [-17.868, 4.065, 25.909]]}, "notes_on_the_results": {"warnings": ["The first layer has been pulled out of shape. For 2 of its 10 Al, the nearest atom of the film's other layers is 3.70 Å away, against 2.79 Å as it was laid. Parting the film just behind that layer wasn't calculated.", "The ceramic's top, from which the height is taken, is at its highest O, and 0.21 Å above the bare face's. Of the atoms in its outer 1 Å, 4 of 8 O have risen by 0.15 to 0.21 Å, 1 of 8 Sr has risen by 0.15 Å, 2 of 8 O have sunk by 0.17 to 0.18 Å and 1 of 8 Sr has sunk by 0.16 Å. The rest have kept their heights within 0.1 Å."]}, "run_times": ["search of a film's placings with PET-MAD (200 atoms): 230 s on 16 vCPUs (AMD EPYC).", "r²SCAN+rVV10 relaxation of a slab, 5 runs (80 to 200 atoms): 59 to 2,273 s each on 16 vCPUs (AMD EPYC, Intel Xeon).", "r²SCAN+rVV10 levels of a slab (200 atoms): 129 s on 16 vCPUs (AMD EPYC)."]}